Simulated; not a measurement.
{"formula": "KBrF4", "space_group": "I4/mcm", "property": "relaxed structure and formation energy", "method": {"name": "r²SCAN", "program": "dft", "known_error": "On oxides and halides in our tests, it missed measured formation enthalpies by 0.07 eV per atom and volumes by 1% on average. Its competing phases and elements may have used one too. Put on one zero, their energies agreed within 0.13 meV per atom in nine of ten, but about one magnetic run in fifty ended in another state."}, "notes": ["A learned potential took the relaxation's first steps, and DFT finished it. No distortion of lower symmetry was looked for, except any that an order of spins or orbitals brings, so the crystal may be unstable against one.", "The hull is built from a list of measured and predicted phases of these elements, in the same method. Most of those were relaxed by a learned potential and then loosely by DFT, which in a few left the potential's cell as it was.", "The formation energy is relative to bcc K, solid Br₂ and F₂ molecules.", "The gap of a halide in r²SCAN is typically 25 to 35% too narrow, by our tests."], "structure": {"cell": {"a": 6.17, "c": 11.058}, "sites": [["K", "4a", 0, 0, 0.25], ["Br", "4d", 0, 0.5, 0], ["F", "16l", 0.1551, 0.6551, 0.1226]], "relaxed_in": "r²SCAN", "before_relaxation": {"source": "a measured one from the Crystallography Open Database", "space_group": "I4/mcm", "cell": {"a": 6.17, "c": 11.1}, "sites": [["K", "4a", 0, 0, 0.25], ["Br", "4d", 0, 0.5, 0], ["F", "16l", 0.152, 0.652, 0.121]]}}, "values": {"formation_energy_eV_per_atom": -1.744, "energy_above_hull_meV_per_atom": 0, "cohesive_energy_eV_per_atom": 2.69, "band_gap_eV": 3.8, "gap_is_direct": false, "least_direct_gap_eV": 3.83, "density_g_per_cm3": 3.08, "volume_Å3_per_atom": 17.54, "magnetic_order": "none", "dimensions_of_bonding": 3, "is_polar": false, "nearest_neighbours_Å": {"Br–F": 1.92, "K–F": 2.73}, "neighbours": {"K": "8 F at 2.73 Å [KF₈ square antiprism]", "Br": "4 F at 1.92 Å [BrF₄ square]", "F": "1 Br at 1.92 Å and 2 K at 2.73 Å"}, "lowest_mixture_of_other_formulas": [{"formula": "KBrF6", "space_group": "R-3", "share_of_atoms": 0.667, "formation_energy_eV_per_atom": -1.566, "structure_is_by_analogy": true}, {"formula": "KBrF2", "space_group": "R-3m", "share_of_atoms": 0.333, "formation_energy_eV_per_atom": -1.873, "structure_is_from": "OQMD"}], "energy_above_that_mixture_meV_per_atom": -76}, "measured": ["Measured at an unlisted temperature: a = 6.170 Å and c = 11.100 Å (Journal of the Chemical Society A: Inorganic, Physical, Theoretical, page 1936, 1969; COD 1524295). The relaxed volume is 0.4% smaller. In the measured cell, the relaxed fractional coordinates put every atom within 0.04 Å of its measured place.", "Measured: formation enthalpy -967.4 kJ/mol (quoted from Shagalov's 2010 dissertation).", "Measured: volume 17.61 Å³/atom (diffraction).", "Measured: volume 17.63 Å³/atom (diffraction)."], "notes_on_the_results": {"notes": ["Learned potentials relaxed some other structures of this formula and put them higher, and DFT didn't calculate them, so one may still be lower. Of those with another symmetry than this one, the nearest is in space group Immm, and is estimated to lie about 25 meV per atom higher.", "The relaxed crystal is itself among the listed phases, one from the Materials Project, and the Materials Project or the COD lists a sample in its space group.", "No moments survive from a start with parallel spins.", "The band gap is indirect, from Γ to the zone-boundary point k = (0, 0, 1). The least direct gap lies at the zone-boundary point k = (0, 0, 1). Here k is in the reciprocal axes of the conventional cell."]}, "run_times": {"relaxation_and_ground_state": ["r²SCAN single point, 2 runs (12 atoms): 8 s (75 k-points, spin-polarised) and 8 s (200 k-points) on 4 vCPUs (AMD EPYC).", "r²SCAN relaxation (12 atoms, 75 k-points, 6 steps): 11 s on 4 vCPUs (AMD EPYC).", "r²SCAN single point with band energies, 3 runs (12 atoms, 75 k-points): from 8 s (bands at 20 k-points) to 10 s (bands at 50 k-points) on 4 vCPUs (AMD EPYC), summing to 26 s.", "Together these used 3.5 vCPU-minutes."]}}